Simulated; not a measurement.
{"formula": "C6H4Cl2N2NiS", "space_group": "Pmma", "property": "electronic permittivity and Born charges", "method": {"name": "HSE06 perturbation theory, with the ions held, on the structure from r²SCAN+rVV10, in its magnetic order", "program": "dft", "known_error": "In our tests of HSE06 on 15 magnetic insulators, beside four in which it gave no value or didn't finish, the electronic permittivity was typically 6% from the measured one, and no crystal's mean error was much over 10%, except in two compounds of Eu, whose values were 20 and 51% too high, but no tested crystal was molecular or hydrogen-bonded or was made of layers or chains."}, "notes": ["The indices and the reflectance, at normal incidence, hold well below the gap and above the vibrations, and the polarisability is by Clausius and Mossotti's relation. A single permittivity is a mean over directions, and the single index and the reflectance follow from the mean electronic permittivity. The principal indices are listed lowest first, and the birefringence is their spread.", "Tensors have x along a and y in the plane of a and b, and a Born tensor is that of the atom at its site's listed position, with a row for each direction of the field. An element's sites are numbered in the structure's order.", "The structure's stability wasn't tested in HSE06.", "The remaining notes are on the crystal's structure and ground state.", "Without a U, the gap in r²SCAN+rVV10 of a compound with moments on an open d shell can be several times too narrow.", "r²SCAN+rVV10 can choose the wrong magnetic order, or give one to a crystal that really has none."], "values": {"electronic_permittivity": 3.37, "refractive_index": 1.84, "principal_refractive_indices": [1.679, 1.871, 1.946], "birefringence": 0.267, "reflectance_below_the_gap": 0.087, "electronic_polarisability_Å3_per_formula_unit": 20.4, "electronic_permittivity_tensor": [[3.5, 0, 0], [0, 2.82, 0], [0, 0, 3.79]], "born_charges_e": [{"site": "Ni", "mean": 1.87, "tensor": [[1.91, 0, 0.28], [0, 2.36, 0], [0.31, 0, 1.34]]}, {"site": "C1", "mean": -0.06, "tensor": [[0.12, 0, -0.11], [0, -0.15, 0], [-0.01, 0, -0.14]]}, {"site": "C2", "mean": 0.02, "tensor": [[-0.26, 0, 0.31], [0, 0.17, 0], [-0.61, 0, 0.15]]}, {"site": "C3", "mean": -0.02, "tensor": [[0.07, 0, -0.18], [0, -0.13, 0], [-0.49, 0, -0.01]]}, {"site": "N", "mean": -0.48, "tensor": [[-0.98, 0, -0.03], [0, -0.42, 0], [-0.37, 0, -0.05]]}, {"site": "H1", "mean": 0.16, "tensor": [[0.07, 0, 0.02], [0, 0.22, 0], [0, 0, 0.19]]}, {"site": "H2", "mean": 0.15, "tensor": [[0.11, 0, 0.01], [0, 0.21, 0], [-0.02, 0, 0.13]]}, {"site": "S", "mean": 0.81, "tensor": [[1.63, 0, 0], [0, 0.78, 0], [0, 0, 0.01]]}, {"site": "Cl", "mean": -1.1, "tensor": [[-0.9, 0, 0.03], [0, -1.47, 0], [-0.04, 0, -0.93]]}]}, "structure": {"cell": {"a": 12.598, "b": 3.53, "c": 8.707}, "sites": [["Ni", "2a", 0, 0, 0], ["C", "4i", 0.1361, 0, 0.3741], ["C", "4i", 0.1929, 0, 0.2347], ["C", "4i", 0.1937, 0, 0.5074], ["N", "4i", 0.1527, 0, 0.0908], ["H", "4i", 0.0505, 0, 0.3731], ["H", "4i", 0.1525, 0, 0.6166], ["S", "2e", 0.25, 0, 0.9691], ["Cl", "4j", 0.0516, 0.5, 0.8269]], "relaxed_in": "r²SCAN+rVV10", "starting_structure": "a measured one from the Crystallography Open Database"}, "ground_state": {"method": "r²SCAN+rVV10", "program": "dft", "energy_above_hull_meV_per_atom": 249, "magnetic_order": "antiferromagnetic"}, "notes_on_the_results": {"notes": ["Light that passes straight through the layers has indices of 1.679 and 1.871, which differ by 0.192."]}, "run_times": {"this_property": ["HSE06 single point (32 atoms, 12 k-points, spin-polarised): 33 s on 16 vCPUs (AMD EPYC).", "HSE06 DFPT permittivity and Born charges with their ground state (32 atoms, 12 k-points, further k-points of its own for the field's response, spin-polarised): 5.3 min on 32 vCPUs (AMD EPYC).", "Together these used 3.0 vCPU-hours."]}}